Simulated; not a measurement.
{"formula": "Rb3HgMn2Cl9", "space_group": "P-3m1", "property": "relaxed structure and formation energy", "method": {"name": "r²SCAN+U+rVV10 (U = 1.7 eV on Mn)", "program": "dft", "known_error": "On oxides and halides with a U in our tests, it missed measured formation enthalpies by 0.03 eV per atom and volumes by 2% on average. Its competing phases and elements may have used any of our builds. Put on one zero, their energies agreed within 0.13 meV per atom in nine of ten, but about one magnetic run in fifty ended in another state."}, "notes": ["A learned potential took the relaxation's first steps, and DFT finished it. No distortion of lower symmetry was looked for, except any that an order of spins or orbitals brings, so the crystal may be unstable against one.", "The values with spin–orbit coupling rest on a further run, with no atom moved and the spins started along c. All the others leave it out.", "The hull is built from a list of measured and predicted phases of these elements, in the same method. Most of those were relaxed by a learned potential and then loosely by DFT, which in a few left the potential's cell as it was.", "The energies of the metals with a U, and of O₂, F₂ and Cl₂, each have a shift that is fitted to measured formation enthalpies.", "A label such as Rb1 counts that element's sites, in the structure's order.", "The formation energy is relative to bcc Rb, solid Hg, Mn's fitted energy and Cl₂'s fitted energy.", "Our list of phases has no other structure of this formula, so none was compared.", "In our tests on five chlorides and bromides, the gap in r²SCAN with a U was up to 1.5 eV too narrow.", "r²SCAN+U+rVV10 can choose the wrong magnetic order, or give one to a crystal that really has none."], "values": {"formation_energy_eV_per_atom": -1.741, "energy_above_hull_meV_per_atom": 16, "band_gap_eV": 2.06, "gap_is_direct": false, "least_direct_gap_eV": 2.1, "density_g_per_cm3": 3.69, "volume_Å3_per_atom": 26.57, "magnetic_order": "antiferromagnetic", "kind_of_order_is_decided_in_this_method": true, "net_moment_μB_per_formula_unit": 0.0, "formation_energy_with_spin_orbit_eV_per_atom": -1.739, "band_gap_with_spin_orbit_eV": 2.04, "dimensions_of_bonding": 3, "is_polar": false, "nearest_neighbours_Å": {"Mn–Cl": 2.51, "Hg–Cl": 2.63, "Rb–Cl": 3.59}, "neighbours": {"Rb1": "12 Cl (6 at 3.59 and 6 at 3.61 Å) [RbCl₁₂ cuboctahedron]", "Rb2": "12 Cl (6 at 3.61 and 6 at 3.62 Å) [RbCl₁₂ cuboctahedron]", "Hg": "6 Cl at 2.63 Å [HgCl₆ octahedron]", "Mn": "6 Cl (3 at 2.51 and 3 at 2.52 Å) [MnCl₆ octahedron]", "Cl1": "2 Mn at 2.52 Å (180° apart) and 4 Rb (2 at 3.61 and 2 at 3.62 Å)", "Cl2": "1 Mn at 2.51 Å, 1 Hg at 2.63 Å (Mn–Cl–Hg 180°) and 4 Rb (1 at 3.59, 2 at 3.61 and 1 at 3.62 Å)"}, "lowest_mixture_of_other_formulas": [{"formula": "RbMnCl3", "space_group": "P6_3/mmc", "share_of_atoms": 0.667, "formation_energy_eV_per_atom": -1.933, "structure_is_from": "the Materials Project"}, {"formula": "RbHgCl3", "space_group": "Pnma", "share_of_atoms": 0.333, "formation_energy_eV_per_atom": -1.407, "structure_is_by_analogy": true}], "energy_above_that_mixture_meV_per_atom": 16}, "structure": {"cell": {"a": 7.213, "c": 8.847}, "sites": [["Rb", "1a", 0, 0, 0], ["Rb", "2d", "1/3", "2/3", 0.3351], ["Hg", "1b", 0, 0, 0.5], ["Mn", "2d", "1/3", "2/3", 0.8402], ["Cl", "3e", 0.5, 0, 0], ["Cl", "6i", 0.1711, 0.8289, 0.6738]], "relaxed_in": "r²SCAN+U+rVV10 (U = 1.7 eV on Mn)", "before_relaxation": {"source": "a calculated one from the Alexandria database", "space_group": "P-3m1", "cell": {"a": 7.312, "c": 8.981}, "sites": [["Rb", "1a", 0, 0, 0], ["Rb", "2d", "1/3", "2/3", 0.3328], ["Hg", "1b", 0, 0, 0.5], ["Mn", "2d", "1/3", "2/3", 0.8404], ["Cl", "3e", 0.5, 0, 0], ["Cl", "6i", 0.1727, 0.8273, 0.6766]]}}, "notes_on_the_results": {"notes": ["Through its 6 Cl, Hg shares corners with 6 Mn. Through its 6 Cl, Mn shares corners with 3 Hg and 3 Mn (Mn–Cl–Mn 180°). That count leaves out Rb.", "Occupations of the d shells' natural orbitals, out of 1 for each spin, with U = 1.7 eV on Mn: Mn, majority 1.00 × 3, 0.99 × 2 and minority 0.10 × 2, 0.03 × 3.", "The band gap is indirect, from K to Γ. The least direct gap lies at Γ."]}, "run_times": {"relaxation_and_ground_state": ["The learned potential PET-OMat, first guess at the structure, which DFT may not use (15 atoms): 8 s on 4 vCPUs (Intel Xeon).", "r²SCAN+U+rVV10 single point, 4 runs (15 atoms, spin-polarised): from 18 s (36 k-points, light settings) to 24 s (36 k-points) on 4 vCPUs (Intel Xeon), summing to 85 s.", "r²SCAN+U+rVV10 single point, 8 runs (spin-polarised): from 6 s to 22 s (both of those: 30 atoms, 24 k-points, light settings) on 16 vCPUs, summing to 93 s.", "r²SCAN+U+rVV10 relaxation (15 atoms, 4×4×4 k-mesh, spin-polarised, 6 steps): 17 s on 16 vCPUs (Intel Xeon).", "r²SCAN+U+rVV10 single point with band energies, 2 runs (15 atoms, 5×5×5 k-mesh, spin-polarised): 8 s (bands at 11 k-points) and 12 s (bands at 25 k-points) on 16 vCPUs (AMD EPYC).", "r²SCAN+U+rVV10 single point with band energies (15 atoms, 18 k-points, bands at 8 k-points, spin-polarised): 31 s on 4 vCPUs (Intel Xeon).", "r²SCAN+U+rVV10+SOC single point with band energies (15 atoms, 18 k-points, bands at 8 k-points): 9 s on 16 vCPUs (AMD EPYC).", "Together these used 45 vCPU-minutes."]}}